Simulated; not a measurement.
{"formula": "Nb2BeB", "space_group": "Amm2", "property": "relaxed structure and formation energy", "method": {"name": "r²SCAN", "program": "dft", "known_error": "On alloys and other crystals with few anions or none in our tests, it missed measured formation enthalpies by 0.05 eV per atom and volumes by 1.5% on average. Its competing phases and elements may have used any of our builds. Put on one zero, their energies agreed within 0.13 meV per atom in nine of ten, but about one magnetic run in fifty ended in another state."}, "notes": ["A learned potential took the relaxation's first steps, and DFT finished it. No distortion of lower symmetry was looked for, except any that an order of spins or orbitals brings, so the crystal may be unstable against one.", "The hull is built from a list of measured and predicted phases of these elements, in the same method. Most of those were relaxed by a learned potential and then loosely by DFT, which in a few left the potential's cell as it was.", "In our tests the cohesive energies of 22 transition metals missed by 0.4 eV per atom on average, and a compound carries its elements' errors in proportion.", "The states at the Fermi level are averaged over about 0.1 eV.", "A label such as Nb1 counts that element's sites, in the structure's order.", "The formation energy is relative to bcc Nb, hcp Be and α-rhombohedral B."], "values": {"formation_energy_eV_per_atom": -0.566, "energy_above_hull_meV_per_atom": 0, "cohesive_energy_eV_per_atom": 6.28, "band_gap_eV": 0.0, "states_at_fermi_level_per_eV_per_atom": 0.41, "unenhanced_sommerfeld_coefficient_mJ_per_K2_per_mol_of_atoms": 0.96, "density_g_per_cm3": 6.98, "volume_Å3_per_atom": 12.24, "magnetic_order": "none", "dimensions_of_bonding": 3, "is_polar": true, "nearest_neighbours_Å": {"Be–B": 2.0, "Nb–B": 2.45, "Nb–Be": 2.46}, "neighbours": {"Nb1": "4 B at 2.45 Å, 3 Be (2 at 2.49 and 1 at 2.63 Å) and 10 Nb at 2.99 to 3.33 Å", "Nb2": "4 Be at 2.46 Å, 3 B (2 at 2.53 and 1 at 2.57 Å) and 10 Nb at 2.99 to 3.33 Å", "Be": "2 B at 2.00 Å (111° apart) and 7 Nb (4 at 2.46, 2 at 2.49 and 1 at 2.63 Å)", "B": "2 Be at 2.00 Å (111° apart) and 7 Nb (4 at 2.45, 2 at 2.53 and 1 at 2.57 Å)"}, "shortest_distances_of_other_pairs_Å": {"Be–Be": 3.28}, "lowest_mixture_of_other_formulas": [{"formula": "Nb4BeB3", "space_group": "Pmm2", "share_of_atoms": 0.5, "formation_energy_eV_per_atom": -0.716, "structure_is_from": "Alexandria"}, {"formula": "Nb3Be2", "space_group": "P4/mbm", "share_of_atoms": 0.312, "formation_energy_eV_per_atom": -0.151, "structure_is_from": "the Materials Project"}, {"formula": "NbBeB", "space_group": "P-6m2", "share_of_atoms": 0.188, "formation_energy_eV_per_atom": -0.712, "structure_is_by_analogy": true}], "energy_above_that_mixture_meV_per_atom": -27}, "structure": {"cell": {"a": 3.284, "b": 3.334, "c": 8.943}, "sites": [["Nb", "2a", 0, 0, 0], ["Nb", "2b", 0.5, 0, 0.2922], ["Be", "2a", 0, 0, 0.7064], ["B", "2b", 0.5, 0, 0.5796]], "relaxed_in": "r²SCAN", "before_relaxation": {"source": "a guess, made by putting other elements into another crystal's structure, and relaxing or resizing it with learned potentials", "space_group": "Amm2", "cell": {"a": 3.294, "b": 3.318, "c": 9.019}, "sites": [["Nb", "2a", 0, 0, 0], ["Nb", "2b", 0.5, 0, 0.2938], ["Be", "2a", 0, 0, 0.707], ["B", "2b", 0.5, 0, 0.582]]}}, "notes_on_the_results": {"notes": ["Another structure of this formula, one from OQMD in space group P2_1/m, is level with the crystal, and has nearly the same volume.", "The relaxed crystal is itself among the listed phases, one built by analogy with a form of TaNbBeB.", "No lower state came from starting with parallel spins."]}, "run_times": {"relaxation_and_ground_state": ["The learned potential PET-MAD, first guess at the structure, which DFT may not use (4 atoms): 10 s on 4 vCPUs (AMD EPYC).", "r²SCAN single point, 4 runs (4 atoms): from 4 s (200 k-points, spin-polarised) to 8 s (672 k-points, spin-polarised, light settings) on 4 vCPUs, summing to 23 s.", "r²SCAN relaxation (4 atoms, 768 k-points, 6 steps): 14 s on 4 vCPUs (Intel Xeon).", "r²SCAN relaxation (4 atoms, 4,160 k-points, 5 steps): 15 s on 16 vCPUs (Intel Xeon).", "r²SCAN single point with band energies (4 atoms, 864 k-points, bands at 662 k-points): 9 s on 4 vCPUs (AMD EPYC).", "Together these used 7.7 vCPU-minutes."]}}